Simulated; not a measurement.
{"what": "The passage of one Ir atom through monolayer 1H-WS₂ with two S vacancies, one in each face and as close as they can be.", "series": ["Metals through monolayer 1H-WS₂ with two S vacancies, one in each face and as close as they can be (the metal changes)", "Ir through openings in monolayer 1H-WS₂ (the opening changes)", "Ir through sheets with two chalcogen vacancies, one in each face and as close as they can be (the sheet changes)"], "method": "Plane-wave PAW DFT in our DFT code, with a smooth cutoff about 570 eV, Gaussian smearing of 0.01 eV, a dipole correction and a search for lower electronic states at each minimum and top. Structures, and every value that names no other method, are from r²SCAN+rVV10 on Γ alone, at its own lattice constant. The values of HSE06+rVV10, rev-vdW-DF2, RPBE are single points at those structures, and not their own minima or saddles. HSE06's rVV10 has our DFT code's own fitted damping. RPBE has no dispersion. Each value under energies includes the change that r²SCAN+rVV10 gave on a Γ-centred 3×3 k-mesh. The periodic cell is neutral, with one guest, and the sheet free-standing, with no substrate, metal film or field. Energies are static, with no zero-point or thermal terms, and with collinear spin and no spin–orbit coupling.", "search": "The learned potential PET-MAD-S 1.6 proposed the structures: it dropped the atom on up to ten spots of each face (or of one, where they're alike) and put it at 16 random places in the sheet, all within 2.4 Å of the defect's middle, and relaxed 9 ways through, of which 1 had its minima relaxed in DFT. The minima and tops given here were then relaxed in r²SCAN+rVV10, with every atom free and the cell fixed, the tops by a climbing elastic band. The atom was also dropped into the widest channel in r²SCAN+rVV10 itself. The path is the lowest over all those hops, which may be joined through copies by symmetry. Hops that looked far lower than the highest weren't climbed. No path was tried on which the atom stays behind in place of one of the sheet's, so a lower route may exist.", "lab_check": "The barriers are unchecked, as we found no measured one for a metal's passage through a known opening. Against related measurements, mostly on supported sheets or bulk crystals, r²SCAN+rVV10 missed two of our marks. Taking a top under the free atom's energy plus 0.3 eV as passable, it gave 4 of 5 reported outcomes (3 of them inferred with DFT's help), but not the only one that was blocked, Au at bilayer silica. For K on graphene it gave a binding 46% (0.46 eV) stronger, and a height just over 7% lower, than those on graphite, against marks of 25% and 7%. It met our marks on 6 bond lengths in graphene's holes (1.2% off on average; 4 are EXAFS fits of N-doped carbon powders) and on adatoms' sites and magnetism (5 of 6 right, but not Co's site).", "known_errors": "The search can miss a lower path or minimum. A second one, with other random starts and twice the effort, moved 5 of 58 random cases' barriers by over 0.1 eV: one down by 0.4 eV (53%), and four up by 8 to 14%. Another learned potential led DFT to a barrier over 0.1 eV lower in 2 of 27 (by 4 to 5%), and to such a deeper minimum in 1 of 28 (by 7% of its binding). Cells about twice as large moved 10 barriers by 0.05 eV on average (1.5% of their mean, but 45% of the smallest), and their binding energies by up to 7%, though the cases that depend most on the k-mesh weren't among them. In 4 cases VASP, on the same structures, differed by up to 0.02 eV in the barrier (at most 8%) and up to 0.13 eV in the binding energy (29% of that one).", "definitions": "A minimum counts if the guest has pulled none of the sheet's atoms from its place and lies within 3.2 Å of the defect's axis, or else only where no other was found. A landing is the lowest such one that an atom dropped from that side relaxed into, which can lie within the sheet, or at which the proposed paths stopped at over 2.1 Å from the middle on that side, if the way from there has the same top. A barrier is the path's top over that landing, so it leaves out the energy to get away again afterwards. The binding energy is the free atom's and the empty sheet's, less that of the deepest minimum that counts, which needn't lie on the path. A height is over the sheet's middle plane, as that lies about the atom. The solid metal is fcc Ir.", "empty_sheet": {"cell": "W27S52", "unstrained_lattice_constant_A": 3.17, "faces_are_alike": true, "widest_straight_channel_radius_to_the_nuclei_A": 1.73, "cell_moment_muB": {"r²SCAN+rVV10": 0.0, "HSE06+rVV10": 0.0, "rev-vdW-DF2": 0.0, "RPBE": 0.0}, "highest_filled_and_lowest_empty_level_from_the_upper_vacuum_eV": {"r²SCAN+rVV10": [-5.91, -4.51], "HSE06+rVV10": [-6.19, -4.34]}, "about": "This is the lowest form that was found from starts near the plain cut. One whose atoms have hopped to other sites could be lower.", "largest_move_as_the_opening_relaxed_A": 0.19}, "free_atom_moment_muB": {"r²SCAN+rVV10": 3.0, "HSE06+rVV10": 3.0, "rev-vdW-DF2": 3.0, "RPBE": 3.0}, "outcome": "In r²SCAN+rVV10 the opening holds the atom 2.5 eV more tightly than the perfect sheet does, so getting away costs more than passing.", "energies": {"barrier_from_above_eV": {"r²SCAN+rVV10": 2.24, "HSE06+rVV10": 2.39, "rev-vdW-DF2": 2.34, "RPBE": 2.72}, "binding_energy_eV": {"r²SCAN+rVV10": 5.29, "HSE06+rVV10": 5.29, "rev-vdW-DF2": 5.51, "RPBE": 4.32}, "top_over_the_free_atom_eV": {"r²SCAN+rVV10": -3.05, "HSE06+rVV10": -2.89, "rev-vdW-DF2": -3.16, "RPBE": -1.59}, "deepest_minimum_over_the_solid_metal_eV": {"r²SCAN+rVV10": 2.29}, "top_over_the_solid_metal_eV": {"r²SCAN+rVV10": 4.53}, "deepest_minimum_over_an_adatom_on_the_perfect_sheet_eV": {"r²SCAN+rVV10": -2.49, "HSE06+rVV10": -2.6, "rev-vdW-DF2": -2.42, "RPBE": -2.26}, "top_over_an_adatom_on_the_perfect_sheet_eV": {"r²SCAN+rVV10": -0.25, "HSE06+rVV10": -0.21, "rev-vdW-DF2": -0.08, "RPBE": 0.47}}, "agreement": {"barrier_from_above": "The 4 functionals span 0.48 eV (21% of r²SCAN+rVV10's value), and agree on the sign.", "binding_energy": "The 4 functionals span 1.19 eV (22% of r²SCAN+rVV10's value), and agree on the sign.", "top_over_the_free_atom": "The 4 functionals span 1.57 eV (51% of r²SCAN+rVV10's value), and agree on the sign."}, "rates": {"about": "log₁₀ of the passages a second of an atom at the upper landing, by Arrhenius's law with an assumed, and not calculated, attempt frequency of 10¹³ per second. It leaves out getting away on the far side, and the atom's leaving by easier ways.", "at_100_C": {"r²SCAN+rVV10": -17.3, "HSE06+rVV10": -19.3, "rev-vdW-DF2": -18.6, "RPBE": -23.7, "spread_in_decades": 6.5}, "at_400_C": {"r²SCAN+rVV10": -3.8, "HSE06+rVV10": -4.9, "rev-vdW-DF2": -4.5, "RPBE": -7.4, "spread_in_decades": 3.6}}, "landing_from_above": {"height_A": 1.87, "nearest_neighbours_A": {"W": [2.54, 2.54, 2.54]}, "guest_hirshfeld_moment_muB": 0.79, "guest_bader_charge_e": -0.4, "largest_move_of_a_sheet_atom_A": 0.13, "cell_moment_muB": {"r²SCAN+rVV10": 1.0, "HSE06+rVV10": 1.0, "rev-vdW-DF2": 1.0, "RPBE": 1.0}, "highest_filled_and_lowest_empty_level_from_the_upper_vacuum_eV": {"r²SCAN+rVV10": [-5.39, -4.77], "HSE06+rVV10": [-5.83, -4.26]}}, "top_of_the_path": {"height_A": -0.03, "nearest_neighbours_A": {"W": [2.28, 2.29, 2.29]}, "guest_hirshfeld_moment_muB": 0.07, "guest_bader_charge_e": -0.83, "sheet_bonds_opened": ["W–W from 2.84 to 3.96 Å", "W–W from 2.84 to 4.01 Å", "W–W from 2.84 to 3.90 Å"], "largest_move_of_a_sheet_atom_A": 0.69, "cell_moment_muB": {"r²SCAN+rVV10": 1.0, "HSE06+rVV10": 1.0, "rev-vdW-DF2": 1.0, "RPBE": 1.0}, "highest_filled_and_lowest_empty_level_from_the_upper_vacuum_eV": {"r²SCAN+rVV10": [-5.48, -5.26], "HSE06+rVV10": [-5.72, -5.22]}, "energy_of_bending_the_sheet_alone_eV": 5.27}, "path": {"about": "From above to below, in r²SCAN+rVV10, without the finer mesh. Energies count from the landing from above, and the images' include the smearing's entropy.", "steps": [{"minimum_eV": 0.0, "height_A": 1.87, "nearest_neighbours_A": {"W": [2.54, 2.54, 2.54]}}, {"hop": "climbed", "top_eV": 2.23, "images_height_A": [1.87, 1.46, 0.79, -0.03, -0.78, -1.46, -1.87], "images_eV": [0.0, 0.61, 1.46, 2.23, 1.46, 0.6, 0.0], "images_cell_moment_muB": [1.0, 1.0, 1.0, 1.0, 1.0, 1.0, 1.0]}, {"minimum_eV": 0.0, "height_A": -1.87, "nearest_neighbours_A": {"W": [2.54, 2.54, 2.54]}}], "crosses_this_far_from_the_axis_A": 0.1}, "structures": {"about": "Cartesian positions in Å, from r²SCAN+rVV10, of the guest and of 24 of the sheet's atoms about its way.", "cell": [[14.265, 8.236, 0.0], [-14.265, 8.236, 0.0], [0.0, 0.0, 17.0]], "empty": ["W 3.12 -1.80 0.00", "W 1.42 0.82 0.00", "S 3.05 0.02 1.56", "S 3.05 0.02 -1.56", "W 4.71 0.92 0.00", "W -1.42 0.82 0.00", "W -3.15 3.62 0.00", "S -1.54 2.64 1.56", "S -1.54 2.64 -1.56", "W 0.00 3.60 0.00", "S 1.54 2.64 1.56", "S 1.54 2.64 -1.56", "W 3.15 3.62 0.00", "W -1.56 -4.54 0.00", "W -3.12 -1.80 0.00", "S -1.51 -2.65 1.56", "S -1.51 -2.65 -1.56", "W 1.56 -4.54 0.00", "W 0.00 -1.64 0.00", "S 1.51 -2.65 1.56", "S 1.51 -2.65 -1.56", "W -4.71 0.92 0.00", "S -3.05 0.02 1.56", "S -3.05 0.02 -1.56"], "landing_from_above": ["Ir 0.00 0.00 1.90", "W 3.14 -1.82 0.02", "W 1.51 0.87 0.06", "S 3.13 0.01 1.59", "S 3.08 0.00 -1.54", "W 4.73 0.91 0.00", "W -1.51 0.87 0.06", "W -3.16 3.64 0.00", "S -1.57 2.70 1.59", "S -1.54 2.67 -1.54", "W 0.00 3.63 0.02", "S 1.57 2.70 1.59", "S 1.54 2.67 -1.54", "W 3.16 3.64 0.00", "W -1.58 -4.56 0.00", "W -3.14 -1.82 0.02", "S -1.56 -2.71 1.59", "S -1.54 -2.67 -1.54", "W 1.58 -4.56 0.00", "W 0.00 -1.75 0.06", "S 1.56 -2.71 1.59", "S 1.54 -2.67 -1.54", "W -4.73 0.91 0.00", "S -3.13 0.01 1.59", "S -3.08 0.00 -1.54"], "top_of_the_path": ["Ir 0.06 0.00 -0.03", "W 3.13 -1.81 0.00", "W 2.00 1.17 0.12", "S 3.30 -0.02 1.66", "S 3.24 0.04 -1.55", "W 4.86 0.90 0.02", "W -1.95 1.11 -0.04", "W -3.21 3.73 -0.01", "S -1.63 2.79 1.59", "S -1.63 2.83 -1.61", "W 0.00 3.63 0.01", "S 1.63 2.88 1.67", "S 1.65 2.81 -1.55", "W 3.21 3.78 0.03", "W -1.65 -4.67 -0.02", "W -3.15 -1.82 -0.02", "S -1.62 -2.83 1.56", "S -1.66 -2.84 -1.66", "W 1.64 -4.65 -0.01", "W -0.02 -2.28 -0.09", "S 1.59 -2.81 1.57", "S 1.65 -2.84 -1.64", "W -4.85 0.91 -0.01", "S -3.25 0.00 1.58", "S -3.26 0.00 -1.64"]}, "run_times": ["relaxation with r²SCAN+rVV10 in our DFT code (3 atoms): 5 s on 8 vCPUs (AMD EPYC).", "starting structures, relaxed by the learned potential PET-MAD-S 1.6 (79 atoms): 45 s on 4 vCPUs (AMD EPYC).", "r²SCAN+rVV10 relaxations in our DFT code, with searches for lower electronic states, 18 runs (79 to 80 atoms): 65 to 464 s each on 16 vCPUs (AMD EPYC).", "a search for resting places and paths, by the learned potential PET-MAD-S 1.6 (80 atoms): 910 s on 8 vCPUs (AMD EPYC).", "r²SCAN+rVV10 climbing elastic band in our DFT code, with a search for lower electronic states at its top (80 atoms): 1,907 s on 16 vCPUs (AMD EPYC).", "single points in our DFT code, with searches for lower electronic states, by r²SCAN+rVV10, rev-vdW-DF2, RPBE, 4 runs (1 to 80 atoms): 139 to 1,625 s each on 16 vCPUs (AMD EPYC).", "HSE06+rVV10 single point in our DFT code, started from r²SCAN+rVV10's, with searches for lower electronic states, 2 runs (80 atoms): 1,559 to 2,922 s each on 16 vCPUs (AMD EPYC).", "single points in our DFT code, with searches for lower electronic states, by r²SCAN+rVV10 (79 atoms): 692 s on 16 vCPUs (Intel Xeon).", "HSE06+rVV10 single point in our DFT code, started from r²SCAN+rVV10's, with searches for lower electronic states, 2 runs (1 to 79 atoms): 32 to 35 s each on one H200.", "r²SCAN+rVV10 relaxation of the solid metal in our DFT code (1 atoms): 9 s on 8 vCPUs (AMD EPYC)."]}